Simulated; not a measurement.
{"material": "amorphous BeZrO₃ on GaN", "family": "amorphous insulators on GaN and silicon carbide", "design": {"channel": "GaN", "host": "Zr", "guest": "Be", "share": 0.5, "nitrogen": 0}, "what": "one cell of amorphous BeZrO₃", "formula": "Be23Zr23O69", "method": "Quenched from the melt with the learned potential PET-MAD, which also gave the vibrations, and relaxed with its cell in r²SCAN (our DFT code). The gap with vibrations is from one snapshot, so its difference from the gap at rest is noisy. A gap is at Γ. It passes over one filled level for every 20 anions, and up to as many empty ones that are spread over fewer than ten atoms. The optical permittivity is from r²SCAN in VASP.", "check_against_measurements": {"summary": "Barriers for holes were compared with 18 photoemission values from three groups, mostly of simple oxides on GaN. A change of insulator within one group's values was 0.63 eV off, against 1.03 eV for predicting no change, but among the metal oxides alone it was hardly better than predicting no change. Barriers for electrons failed the same check (1.6 eV off, no better than no change), and oxynitrides, the interface's own dipole and the other properties are unchecked.", "properties": {"barrier for holes": {"bar": "missed, with an error in a change of 0.63 eV, where 0.5 was allowed and predicting no change gives 1.03", "least_change_taken_as_resolved": "0.65 eV"}}, "failed": {"barrier for electrons": "an error in a change of 1.63 eV, against a bar of 0.50 and 1.60 for predicting no change"}}, "known_limit": "Against 12 measured cases on GaN and SiC, ten of this method's conduction edges were within about 0.8 eV, as often high as low. MgO's was about 3 eV too low, and that of an oxide of Al and Ti 1.5 eV too high. So a change in the barrier for electrons between insulators was no better than predicting none.", "caveats": ["By our own rule, a cell is partly crystallised if its cations' strongest Bragg peak is over half a perfect crystal's. Glassy ones have 0.15 to 0.4 of it, and some lie between.", "The hybrid's gaps of these glasses can miss those of real films by about 2 eV either way. Silica's is 9.9 eV against a measured 8.9 (Afanas'ev and Stesmans, 2000), and MgO's barriers on GaN are 2.3 eV for holes and 0.1 for electrons, against a measured 1.2 and 2.8 (Supardan and colleagues, 2019)."], "quench_ps": 14.4, "partly_crystallised": false, "density_g_cm3": 4.477, "optical_permittivity_zz": 3.908, "gap_ev": {"r2scan": 4.277, "hse06": 5.386, "dielectric_dependent_pbe0": 6.213, "dielectric_dependent_pbe0_with_vibrations": 6.045}, "cations": {"Be": {"anions_around": 3.783, "median_bond_angstrom": 1.627}, "Zr": {"anions_around": 6.435, "median_bond_angstrom": 2.116}}, "largest_force_left_ev_angstrom": 0.025, "structure_from_learned_potential": {"lattice_angstrom": [[10.835, 0.0, 0.0], [0.0, 10.835, 0.0], [0.0, 0.0, 10.835]], "sites_fractional": [["O", 0.5013, 0.3457, 0.547], ["O", 0.9208, 0.9622, 0.5159], ["O", 0.5177, 0.7372, 0.2524], ["O", 0.2849, 0.1544, 0.926], ["Be", 0.0759, 0.2705, 0.3606], ["Be", 0.5949, 0.2484, 0.4831], ["Be", 0.488, 0.8661, 0.8393], ["Be", 0.4291, 0.1119, 0.3589], ["O", 0.2857, 0.2556, 0.6812], ["Zr", 0.8849, 0.7843, 0.4382], ["O", 0.949, 0.9734, 0.9038], ["Zr", 0.4434, 0.5592, 0.277], ["Zr", 0.3042, 0.4993, 0.9363], ["O", 0.3584, 0.1846, 0.2518], ["Be", 0.0379, 0.7076, 0.0469], ["Zr", 0.775, 0.9005, 0.9587], ["Be", 0.9295, 0.8903, 0.1732], ["O", 0.7722, 0.462, 0.9053], ["O", 0.9055, 0.7788, 0.0862], ["Be", 0.654, 0.7574, 0.1858], ["O", 0.3577, 0.5528, 0.6477], ["Be", 0.9564, 0.2312, 0.7004], ["O", 0.0531, 0.6443, 0.1926], ["Be", 0.0626, 0.6138, 0.8309], ["O", 0.7109, 0.0765, 0.9226], ["O", 0.0111, 0.5899, 0.9574], ["Be", 0.3483, 0.2319, 0.8144], ["Zr", 0.656, 0.6014, 0.9233], ["O", 0.7403, 0.7593, 0.3125], ["O", 0.2069, 0.6387, 0.8219], ["O", 0.5752, 0.5809, 0.4235], ["O", 0.5362, 0.4343, 0.1932], ["O", 0.0069, 0.5972, 0.7007], ["Be", 0.4146, 0.0802, 0.9384], ["O", 0.8239, 0.7303, 0.6018], ["O", 0.205, 0.251, 0.4483], ["O", 0.2778, 0.8822, 0.1989], ["O", 0.5563, 0.1982, 0.3549], ["O", 0.7726, 0.9298, 0.7539], ["Zr", 0.4673, 0.9234, 0.1583], ["Zr", 0.1841, 0.8127, 0.3553], ["Zr", 0.6664, 0.7861, 0.6915], ["O", 0.7593, 0.0548, 0.3448], ["Zr", 0.8361, 0.1664, 0.4861], ["O", 0.4756, 0.0869, 0.0738], ["O", 0.1504, 0.3816, 0.9698], ["O", 0.8915, 0.4424, 0.1394], ["O", 0.4848, 0.1561, 0.8217], ["Zr", 0.9539, 0.3979, 0.9684], ["O", 0.2898, 0.9778, 0.6953], ["Zr", 0.2434, 0.8438, 0.8381], ["Be", 0.7838, 0.3869, 0.777], ["Zr", 0.5325, 0.2528, 0.1702], ["O", 0.5442, 0.9446, 0.7186], ["O", 0.0359, 0.4148, 0.3645], ["O", 0.9887, 0.1515, 0.3693], ["O", 0.5827, 0.8082, 0.5163], ["O", 0.7264, 0.3258, 0.4768], ["Zr", 0.966, 0.4767, 0.5292], ["Be", 0.783, 0.0821, 0.2086], ["O", 0.9972, 0.8848, 0.2997], ["Zr", 0.1609, 0.5026, 0.2517], ["O", 0.872, 0.5868, 0.3947], ["Be", 0.5389, 0.2979, 0.8593], ["O", 0.963, 0.2982, 0.5662], ["O", 0.84, 0.1366, 0.6764], ["O", 0.3083, 0.5199, 0.1199], ["O", 0.3931, 0.9251, 0.9344], ["Zr", 0.4248, 0.9134, 0.5713], ["O", 0.3289, 0.4194, 0.3588], ["O", 0.2964, 0.7878, 0.5107], ["O", 0.0628, 0.7172, 0.4748], ["Zr", 0.6555, 0.109, 0.7376], ["Be", 0.1811, 0.907, 0.0953], ["O", 0.5917, 0.6049, 0.7055], ["O", 0.5079, 0.9836, 0.3265], ["Be", 0.6033, 0.7282, 0.3913], ["O", 0.1549, 0.9819, 0.4431], ["O", 0.1549, 0.4942, 0.5544], ["O", 0.6552, 0.3095, 0.7517], ["O", 0.6097, 0.7993, 0.8848], ["Be", 0.4472, 0.6248, 0.7447], ["Be", 0.975, 0.0593, 0.025], ["Zr", 0.1683, 0.2056, 0.0595], ["Be", 0.2772, 0.2804, 0.3179], ["Be", 0.862, 0.627, 0.7109], ["Be", 0.6885, 0.1863, 0.0095], ["O", 0.8054, 0.493, 0.6549], ["O", 0.7957, 0.6936, 0.8257], ["O", 0.3997, 0.7699, 0.7465], ["Zr", 0.9569, 0.9664, 0.7158], ["Be", 0.0189, 0.0096, 0.3965], ["O", 0.1507, 0.8026, 0.0019], ["O", 0.5957, 0.2913, 0.9903], ["Zr", 0.6361, 0.4726, 0.565], ["O", 0.3826, 0.0768, 0.495], ["O", 0.1621, 0.303, 0.2234], ["O", 0.0967, 0.8317, 0.7181], ["O", 0.4629, 0.5934, 0.8985], ["O", 0.9183, 0.3269, 0.7997], ["Be", 0.6232, 0.0647, 0.3867], ["Zr", 0.8605, 0.6041, 0.2031], ["O", 0.2659, 0.6411, 0.325], ["O", 0.0629, 0.1183, 0.7015], ["O", 0.1108, 0.0277, 0.0875], ["Zr", 0.1908, 0.6638, 0.6197], ["O", 0.6976, 0.6404, 0.1018], ["O", 0.6401, 0.1093, 0.5409], ["Zr", 0.3165, 0.3893, 0.5565], ["Zr", 0.21, 0.1092, 0.5811], ["O", 0.7082, 0.1835, 0.1496], ["O", 0.6448, 0.8811, 0.108], ["O", 0.3993, 0.3631, 0.8632], ["O", 0.987, 0.2095, 0.0174], ["O", 0.8675, 0.0062, 0.1194]]}, "structure_after_r2scan": {"lattice_angstrom": [[11.003, -0.022, 0.022], [-0.022, 10.766, 0.182], [0.022, 0.182, 10.678]], "sites_fractional": [["O", 0.4983, 0.3403, 0.5471], ["O", 0.9224, 0.9651, 0.5133], ["O", 0.5207, 0.7376, 0.2523], ["O", 0.2881, 0.1503, 0.9322], ["Be", 0.0758, 0.2751, 0.3581], ["Be", 0.5918, 0.246, 0.4812], ["Be", 0.4895, 0.8596, 0.8421], ["Be", 0.4281, 0.1136, 0.3576], ["O", 0.2811, 0.2501, 0.6832], ["Zr", 0.8857, 0.7865, 0.4354], ["O", 0.9449, 0.9778, 0.9036], ["Zr", 0.4454, 0.5598, 0.2792], ["Zr", 0.3049, 0.4971, 0.9323], ["O", 0.3579, 0.1893, 0.2484], ["Be", 0.0394, 0.7116, 0.0482], ["Zr", 0.7744, 0.9007, 0.9621], ["Be", 0.9341, 0.8945, 0.1701], ["O", 0.775, 0.4571, 0.9076], ["O", 0.9071, 0.7825, 0.0858], ["Be", 0.6576, 0.7574, 0.1887], ["O", 0.3576, 0.5509, 0.6522], ["Be", 0.9517, 0.2286, 0.6978], ["O", 0.0546, 0.6479, 0.1942], ["Be", 0.0629, 0.6211, 0.8326], ["O", 0.7088, 0.0786, 0.9223], ["O", 0.0115, 0.5944, 0.9608], ["Be", 0.3472, 0.2291, 0.8149], ["Zr", 0.6552, 0.5941, 0.9285], ["O", 0.739, 0.759, 0.3173], ["O", 0.2067, 0.6394, 0.8227], ["O", 0.5732, 0.5764, 0.4269], ["O", 0.5322, 0.4387, 0.186], ["O", 0.0067, 0.5962, 0.704], ["Be", 0.4163, 0.0763, 0.9405], ["O", 0.8281, 0.7381, 0.605], ["O", 0.2025, 0.2522, 0.4487], ["O", 0.2796, 0.8861, 0.1967], ["O", 0.5551, 0.197, 0.3519], ["O", 0.7704, 0.9292, 0.756], ["Zr", 0.4687, 0.9201, 0.1596], ["Zr", 0.184, 0.8173, 0.3554], ["Zr", 0.6679, 0.7839, 0.6938], ["O", 0.7555, 0.0526, 0.3442], ["Zr", 0.8344, 0.1656, 0.4812], ["O", 0.48, 0.0865, 0.0749], ["O", 0.1519, 0.3804, 0.9637], ["O", 0.8907, 0.4408, 0.1392], ["O", 0.4845, 0.155, 0.8192], ["Zr", 0.9542, 0.3984, 0.9667], ["O", 0.2928, 0.976, 0.697], ["Zr", 0.2475, 0.8423, 0.8366], ["Be", 0.7856, 0.3863, 0.778], ["Zr", 0.5312, 0.2557, 0.1652], ["O", 0.5451, 0.9419, 0.7194], ["O", 0.0384, 0.4205, 0.3627], ["O", 0.9868, 0.1563, 0.3644], ["O", 0.5819, 0.8048, 0.5178], ["O", 0.7213, 0.3228, 0.4755], ["Zr", 0.9698, 0.4788, 0.531], ["Be", 0.7802, 0.0827, 0.2059], ["O", 0.9986, 0.888, 0.2985], ["Zr", 0.1665, 0.5088, 0.252], ["O", 0.8758, 0.5893, 0.3967], ["Be", 0.5352, 0.298, 0.8524], ["O", 0.9579, 0.2988, 0.5615], ["O", 0.8359, 0.136, 0.6739], ["O", 0.3067, 0.5212, 0.1173], ["O", 0.3973, 0.9199, 0.9387], ["Zr", 0.4295, 0.9141, 0.568], ["O", 0.3302, 0.4192, 0.3593], ["O", 0.2963, 0.7925, 0.5119], ["O", 0.0646, 0.7175, 0.4756], ["Zr", 0.6534, 0.1062, 0.7366], ["Be", 0.183, 0.9101, 0.0925], ["O", 0.5925, 0.6012, 0.7084], ["O", 0.5031, 0.981, 0.3328], ["Be", 0.6051, 0.7241, 0.3957], ["O", 0.1529, 0.985, 0.4404], ["O", 0.1572, 0.4927, 0.5574], ["O", 0.654, 0.316, 0.7451], ["O", 0.6101, 0.7927, 0.8886], ["Be", 0.4505, 0.6219, 0.7451], ["Be", 0.9731, 0.063, 0.0237], ["Zr", 0.1684, 0.2061, 0.0615], ["Be", 0.2767, 0.2821, 0.3173], ["Be", 0.8625, 0.6265, 0.7124], ["Be", 0.6847, 0.1888, 0.0063], ["O", 0.8071, 0.4944, 0.6535], ["O", 0.7931, 0.6877, 0.8269], ["O", 0.4034, 0.7674, 0.7488], ["Zr", 0.9541, 0.9618, 0.7151], ["Be", 0.0185, 0.0135, 0.3948], ["O", 0.1517, 0.8057, 0.0019], ["O", 0.5933, 0.2947, 0.9836], ["Zr", 0.6365, 0.4629, 0.5737], ["O", 0.3796, 0.0805, 0.4951], ["O", 0.1632, 0.3069, 0.2225], ["O", 0.0965, 0.8322, 0.7225], ["O", 0.4651, 0.5869, 0.9021], ["O", 0.9167, 0.3231, 0.7989], ["Be", 0.621, 0.0629, 0.3868], ["Zr", 0.8647, 0.6013, 0.2027], ["O", 0.2703, 0.6454, 0.3256], ["O", 0.0579, 0.1153, 0.697], ["O", 0.106, 0.0267, 0.0888], ["Zr", 0.1923, 0.6618, 0.6195], ["O", 0.7022, 0.6421, 0.1048], ["O", 0.6364, 0.1042, 0.5399], ["Zr", 0.3174, 0.3879, 0.559], ["Zr", 0.2078, 0.1059, 0.5811], ["O", 0.7061, 0.1867, 0.147], ["O", 0.6464, 0.8843, 0.1103], ["O", 0.3984, 0.3609, 0.8571], ["O", 0.9888, 0.2121, 0.0199], ["O", 0.8656, 0.009, 0.1192]]}, "run_times": ["r²SCAN and HSE06 on the channel's crystal in our DFT code (4 atoms): 11 s on 16 vCPUs (Intel Xeon).", "melt, quench and vibrations of the glass with PET-MAD, 6 runs (115 atoms): 1,049 to 3,280 s each on 4 vCPUs (AMD EPYC, Intel Xeon).", "r²SCAN relaxation of the glass in our DFT code, 6 runs (115 atoms): 118 to 645 s each on 16 vCPUs (AMD EPYC, Intel Xeon).", "levels of the glass in our DFT code, once with HSE06 and twice with dielectric-dependent PBE0, 6 runs (115 atoms): 189 to 731 s each on 16 vCPUs (AMD EPYC, Intel Xeon).", "melt and quench of the insulator on the channel with PET-MAD, 10 runs (297 atoms): 646 to 1,842 s each on 16 vCPUs (AMD EPYC, Intel Xeon).", "r²SCAN relaxation of the stack in our DFT code, 10 runs (387 atoms): 262 to 684 s each on 16 vCPUs (AMD EPYC, Intel Xeon)."]}